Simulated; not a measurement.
{"formula": "RbCaCeCl6", "space_group": "P-31c", "property": "refractive index and optical absorption", "method": {"name": "r²SCAN+U by independent particles, moved to HSE06's gap, without excitons, local fields, phonons or spin–orbit coupling", "program": "dft", "known_error": "We have no test on magnets, and in our tests on 54 other crystals with direct gaps over 1.2 eV, it missed the refractive index measured below the gap by 3% on average."}, "notes": ["Spin–orbit coupling, which is left out, splits a partly filled f shell, and may change the gap and this spectrum markedly.", "The onsets share the error of HSE06's gap. We have no test on such magnets, and in our tests on 44 magnetic insulators of 3d metals HSE06 missed the measured gap by 0.7 eV on average.", "The remaining notes are on the crystal's structure and ground state.", "In our tests on UO₂, CeO₂ and CeF₃, the gap in r²SCAN+U was about 1 to 3 eV too narrow (against the measured gaps in Chen and Kaltsoyannis, J. Phys. Chem. C 126, 11426, 2022; Lukens et al., Chemical Science, 2023; and Itoh et al., Journal of Luminescence, 2009).", "r²SCAN+U can choose the wrong magnetic order, or give one to a crystal that really has none."], "caution": "Some of these results are doubtful; see the notes after them.", "structure": {"cell": {"a": 7.254, "c": 13.885}, "sites": [["Rb", "2b", 0, 0, 0], ["Ca", "2c", "1/3", "2/3", 0.25], ["Ce", "2d", "2/3", "1/3", 0.25], ["Cl", "12i", 0.0034, 0.3734, 0.1394]], "relaxed_in": "r²SCAN+U (U = 1 eV on Ce)", "starting_structure": "a calculated one from the Alexandria database"}, "values": {"refractive_index_at_long_wavelengths": 1.53, "electronic_permittivity": 2.36, "refractive_index_at_589_nm": 1.55, "refractive_index_at_589_nm_by_polarisation": {"across c": 1.55, "along c": 1.54}, "birefringence_at_long_wavelengths": 0.017, "birefringence_at_589_nm": 0.018, "abbe_number": 61, "onset_of_direct_absorption_at_1_per_μm_eV": 6.36, "onset_above_band_gap_eV": 1.51, "onset_of_direct_absorption_at_10_per_μm_eV": 7.97, "direct_absorption_at_589_nm_per_μm": 0, "efficiency_of_an_ideal_solar_cell_0.5_μm_thick_by_direct_absorption_percent": 0.0}, "ground_state": {"method": "r²SCAN+U", "program": "dft", "energy_above_hull_meV_per_atom": 29, "magnetic_order": "ferromagnetic", "kind_of_order_is_decided_in_this_method": false}, "notes_on_the_results": {"notes": ["Every transition is moved up by 2.68 eV, which makes the least direct gap 4.85 eV, as in HSE06. That is also its band gap.", "The transition across r²SCAN+U's least direct gap, at M, is forbidden or nearly so: its Kane energy 2|p|²/m is under 0.01 eV. No transition at that point up to 3.0 eV higher has a mean Kane energy of 1 eV.", "Direct absorption that is under 1 per μm, but can still matter in a thick piece, begins at the least direct gap of 4.85 eV.", "The polarisations' onsets lie close together: their spread, from where one reaches 1 per μm to where all do, is 0.01 eV.", "Up to 12 eV, the mean ε₂, smoothed by 0.1 eV, has peaks of 0.19 at 6.5 eV, 3.2 at 9.3 eV, 3.4 at 10.5 eV and 4.1 at 11.2 eV.", "The shift exceeds the gap that it corrects, so the strength of the absorption near the edge is uncertain. Where that absorption is strong, the index is uncertain too, even at long wavelengths. In a magnet one shift for all transitions is crude, and those within an ion's own shell, which colour many such crystals, are missing. r²SCAN+U misplaces the f levels of Ce, so the transitions from or to them are unreliable.", "The remaining notes are on the crystal's structure and ground state.", "The magnetic order is undecided, since the lowest states are too close to rank with confidence. The spins lie 7.3 Å or more apart and hardly couple, so they would be paramagnetic at all but the lowest temperatures."]}, "run_times": {"this_property": ["HSE06 single point with band energies (18 atoms, 12 k-points, bands at 3 k-points, spin-polarised): 4.4 min on 16 vCPUs (Intel Xeon).", "r²SCAN+U single point with independent-particle optics, 2 runs (18 atoms, 75 k-points, spin-polarised): 24 s (1 k-point for the optics, 71 empty bands) and 7.4 min (142 empty bands, k·p interpolation between the k-points) on 16 vCPUs (AMD EPYC).", "Together these used 3.3 vCPU-hours."]}}